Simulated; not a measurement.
{"formula": "Rb2AgPu3O12", "space_group": "R-3m", "property": "effective masses", "method": {"name": "r²SCAN without spin–orbit coupling or phonons, as the bare bands' conductivity masses, averaged over each edge's carriers at 300 K", "program": "The DFT code and BoltzTraP2 26.3.1"}, "notes": ["A carrier's mass is the harmonic mean over directions.", "The distance to the next band is the least at one k-point, among the states within 0.1 eV of the edge.", "The masses are averaged over magnetic domains.", "A density-of-states mass is that of one band with both spins which would hold as many carriers.", "The moments are held in their order, which a real crystal may have lost at 300 K. Another order, even of nearly the same energy, can halve or double a heavy mass.", "Values are capped at 50 mₑ. A heavier mass is only rough, and the interpolation's noise can make it far too light.", "In reality an actinide's 5f bands are much changed by spin–orbit coupling and by correlation, which are left out, so the figures for any edge that is made of them are only a rough guide.", "Coordinates of k are in the reciprocal axes of the conventional cell.", "The remaining notes are on the crystal's structure and ground state.", "A partly filled 5f shell has several states in r²SCAN, and a calculation can end in one that is up to 0.1 eV per atom above the lowest, with another gap and another ranking of the magnetic orders.", "r²SCAN puts the filled 5f levels of plutonium too high and the empty ones too low, so the real gap may be much wider than r²SCAN's, as it was by 1.5 to 2 eV in our tests of three dioxides.", "With spin–orbit coupling a gap in r²SCAN is usually too narrow, so it needn't be nearer the real one than the gap without.", "r²SCAN can choose the wrong magnetic order, or give one to a crystal that really has none."], "caution": "Some of these results are doubtful; see the notes after them.", "values": {"electron_mass_mₑ": 2.1, "electron_masses_by_direction_mₑ": {"in the ab plane": 1.4, "along c": "over 50"}, "electron_density_of_states_mass_mₑ": 3.5, "effective_density_of_conduction_states_at_300_K_per_cm3": 1.6e+20, "conduction_bottom_at": "Γ", "distance_to_the_next_conduction_band_of_its_spin_eV": 0.18, "distance_to_the_conduction_bottom_of_the_other_spin_eV": 0.03, "hole_mass_mₑ": 14, "hole_masses_by_direction_mₑ": {"in the ab plane": 12, "along c": 20}, "hole_density_of_states_mass_mₑ": 15, "effective_density_of_valence_states_at_300_K_per_cm3": 1.5e+21, "valence_top_at": "zone-boundary point k = (0, 0, 1.5)", "distance_to_the_next_valence_band_of_its_spin_eV": 0.0, "distance_to_the_valence_top_of_the_other_spin_eV": 0.0}, "structure": {"cell": {"a": 7.977, "c": 17.003}, "sites": [["Rb", "6c", 0, 0, 0.3848], ["Ag", "3a", 0, 0, 0], ["Pu", "9d", 0.5, 0, 0.5], ["O", "18h", 0.1283, 0.8717, 0.1725], ["O", "18h", 0.159, 0.841, 0.9398]], "relaxed_in": "r²SCAN", "starting_structure": "a calculated one from the Alexandria database"}, "ground_state": {"method": "r²SCAN", "program": "dft", "energy_above_hull_meV_per_atom": 56, "magnetic_order": "ferrimagnetic", "kind_of_order_is_decided_in_this_method": false}, "notes_on_the_results": {"notes": ["Electrons, whose edge lies at Γ: 1.39 mₑ in the ab plane and over 100000 along c, with a harmonic mean of 2.08. Their density-of-states mass, that of one band with both spins which would hold as many carriers as all their valleys do, is 3.51 mₑ. At the edge's own wavevector, the next band of its spin lies 0.26 eV higher. Among the states within 0.1 eV of the edge, that vertical distance falls to about 0.18 eV. The other spin's edge lies about 0.03 eV higher.", "HSE06 puts the valence top at zone-boundary point k = (0.5, 0, 0.5), so the holes' masses may differ from these.", "The gap of these bands, 1.03 eV, is well under HSE06's, 2.15, so their edges may be other states than the real ones, or have other shapes.", "The remaining notes are on the crystal's structure and ground state.", "The ground state's moments on plutonium are the spins alone, without the orbital moments that spin–orbit coupling brings. The real moments on plutonium, and their order, may be quite different, or they may vanish.", "The magnetic order is undecided, since the lowest states are too close to rank with confidence."], "on_the_method": {"known_error": "We have no test on magnets or on bands as narrow as its holes', whose masses depend strongly on the functional, and whose real carriers often hop as small polarons."}}, "run_times": {"this_property": ["r²SCAN single point with band energies, 5 runs (18 atoms, 196 k-points, spin-polarised): from 90 s (bands at 1 k-point) to 2.8 min (bands at 320 k-points) on 16 vCPUs (Intel Xeon), summing to 11 min.", "BoltzTraP2, band interpolation and Boltzmann transport (18 atoms, 14 bands, 322 irreducible k-points): 5 s on 4 vCPUs (AMD EPYC).", "Together these used 3.0 vCPU-hours."]}}